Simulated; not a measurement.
{"film": "amorphous In–Ga–Zn oxide (In:Ga:Zn = 2:1:1)", "defect": "an oxygen vacancy", "method": "Plane-wave PAW DFT in VASP 6.6.1, with the potentials In_d, Ga_d_GW, Zn, O and H, at 450 eV, in a periodic amorphous cell of about 72 metal atoms, made self-consistent at the one k-point (¼, ¼, ¼). Each run begins with a rough one in PBEsol, which in a charged cell gives a BRMIX warning, as it starts from neutral atoms. Every run is a single point at a structure that r²SCAN relaxed in our DFT code, in a cell that a learned potential had quenched. A defect's structure is a minimum from a search about one site. It needn't be the lowest there, nor its charge the stable one. The cell has one defect for about 100 O, and a uniform background cancels any charge. Its O are matched to the perfect film's by the least movement, which also names any vacant site, and a distance from the defect is from the nearest of that site and its H. The O K edge is the absorption of X-rays by one O's 1s electron, in the dipole approximation, as the mean of three polarisations. The cell is made self-consistent, without spin, with a whole 1s electron or half of one taken from that O and from the cell, in the meta-GGA r²SCAN or LAK. With that density held, the empty levels are found at four special k-points. A line's energy is its level, plus the cost in total energy of the whole hole in the same functional, plus one constant for each method, which puts crystalline ZnO's highest peak at 537.6 eV, the median of seven published spectra, which span 1.1 eV. Lines are Gaussians, 1 eV wide at half height, and there are no vibrations or excitations of a second electron. Everything is for 528 to 548 eV. The edge is where the cross-section first reaches 0.25 Mb, the mean energy is weighted by it, and a peak is a maximum that stands out by 3% of the highest. An initial-state shift is the depth of r²SCAN's 1s level with no hole, less the mean in the perfect cell. For that, the levels of the half of the atoms that lie furthest from the defect are aligned with the perfect cell's. The O is the hydroxyl's, or at a vacancy the one within 4 Å whose level the vacancy changes most, up or down. It's compared with the O at the same site of the perfect film. A film's spectrum would be the mean over all its O. In, Ga and Zn count as bonded to O within 2.65, 2.35 and 2.5 Å, and to H within 2.45, 2.2 and 2.25, and H to O within 1.3.", "film's_making": "The film is modelled by 8 cubic, periodic and stoichiometric cells of 171 atoms, with no surface and no hydrogen of their own. A learned potential cooled each from a melt, at 10 K/ps from 1,900 to 700 K, at no pressure. r²SCAN relaxed the cells to zero pressure, though a cube keeps a shear stress of about 1 GPa, and aged them: it put a vacancy (neutral, and +2) or a proton at each O, or a hydride beside each metal atom, relaxed, undid that and relaxed again, and kept any form that was over 0.04 eV lower with no O–O or metal–metal bond. A wider search can still find lower ones. A sputtered or ALD film isn't made so, and its structure may differ.", "known_errors": "At three sites in r²SCAN with a whole hole, a 3×3×3 mesh in place of the four k-points changed the cross-section by 1% on average, and moved the edge and peaks by at most 0.1 eV, though a faint peak can come or go. No larger cell was tried, and no second code has repeated a spectrum.", "lab_check": "Six measured peaks of crystalline β-Ga₂O₃, In₂O₃ and Mg(OH)₂ were compared with our nearest ones. On the scale that we had fixed beforehand, from the highest peaks of ZnO and MgO, r²SCAN's with a whole hole were 1.0 eV off on average, or 30% of the peaks' spacing, which misses our bar of 15%. That matched different peaks of MgO, so after seeing the spectra we set the scale here on ZnO alone. On it the miss is 0.5 eV (15%) with a whole hole in either functional, which is no fresh test. Half a hole does as well on the oxides, but gives no separate first peak in the hydroxide. The heights weren't checked, and we found no measured spectrum of a film like these or of a defect.", "series": "O K edges: oxygen vacancies in amorphous In–Ga–Zn oxide (In:Ga:Zn = 2:1:1)", "cell": {"name": "cell 5, site 170", "atoms_with_no_defect": "In36 Ga18 Zn18 O99", "side_Å": 13.19, "film's_density_g/cm³": 6.1}, "charge": "0", "metals_about_the_vacant_site_in_the_perfect_film": "InGaZn", "atoms_within_4_Å_of_the_defect_or_described_below,_by_their_numbers_in_this_cell,_xyz_in_Å": "the vacant site: 0.00 0.00 0.00; Ga 53: 1.36 0.69 0.18; In 15: -1.01 0.62 -1.20; Zn 59: -0.86 0.28 1.75; O 151: -2.41 -0.39 0.25; O 126: 0.55 1.80 1.61; O 122: 0.23 -1.07 2.62; O 87: 2.57 -0.43 1.13; O 123: -0.62 -0.98 -2.62; O 133: -2.05 2.26 -0.07; O 107: 2.49 1.54 -1.05; O 143: 1.04 -2.91 0.47; Ga 52: 1.69 -1.92 1.83; O 140: 2.24 -1.17 -1.90; Zn 62: -0.69 3.28 0.95; Ga 40: 1.09 -0.94 -3.35; Ga 38: -3.00 -2.13 0.03; O 127: -2.31 1.04 2.74; O 79: -2.06 1.64 -2.85; In 20: 1.89 -3.18 -1.44; O 128: -1.96 -3.37 0.86", "O": "atom 151", "is": "the most changed O within 4 Å", "neighbours_(and_how_many_O_each_metal_has)": "Ga at 1.86 Å (4 O), In at 2.25 Å (4 O), Zn at 2.25 Å (4 O), In at 2.29 Å (6 O)", "from_the_defect_Å": 2.45, "in_the_perfect_film": "Ga at 1.83 Å (4 O), In at 2.13 Å (5 O), In at 2.16 Å (6 O)", "moved_from_there_Å": 0.6, "initial-state_shift_in_r²SCAN_eV": 0.4, "of_which_the_change_from_the_perfect_film_eV": 0.43, "absorption_in_the_perfect_film": {"cross-section_in_Mb_at_every_0.5_eV_from_528_eV": {"r²SCAN, whole hole": "0.00 0.00 0.00 0.00 0.00 0.01 0.04 0.14 0.31 0.55 0.81 0.93 0.85 0.81 0.86 0.82 0.75 0.80 0.79 0.78 0.73 0.59 0.53 0.58 0.63 0.59 0.52 0.50 0.49 0.43 0.35 0.31 0.30 0.29 0.24 0.23 0.25 0.27 0.27 0.27 0.31", "r²SCAN, half a hole": "0.00 0.00 0.00 0.00 0.01 0.03 0.09 0.18 0.32 0.49 0.68 0.77 0.78 0.89 0.95 0.86 0.86 0.95 0.99 1.01 0.88 0.72 0.71 0.81 0.81 0.70 0.65 0.67 0.64 0.55 0.46 0.42 0.39 0.32 0.29 0.30 0.31 0.29 0.28 0.31 0.35", "LAK, whole hole": "0.00 0.00 0.00 0.00 0.00 0.01 0.05 0.15 0.32 0.56 0.83 0.92 0.87 0.83 0.85 0.78 0.72 0.75 0.75 0.75 0.69 0.55 0.49 0.55 0.62 0.59 0.52 0.48 0.48 0.42 0.34 0.30 0.30 0.28 0.24 0.23 0.25 0.27 0.27 0.27 0.31"}, "peaks_in_eV_(and_Mb)": {"r²SCAN, whole hole": "533.5 (0.93), 535.1 (0.86), 536.7 (0.81), 540.0 (0.63)", "r²SCAN, half a hole": "534.9 (0.96), 537.3 (1.02), 539.7 (0.83)", "LAK, whole hole": "533.5 (0.92), 536.6 (0.76), 540.1 (0.62)"}, "edge_eV": {"r²SCAN, whole hole": 531.85, "r²SCAN, half a hole": 531.77, "LAK, whole hole": 531.83}, "mean_energy_eV": {"r²SCAN, whole hole": 538.23, "r²SCAN, half a hole": 538.54, "LAK, whole hole": 538.19}}, "absorption_with_the_defect": {"cross-section_in_Mb_at_every_0.5_eV_from_528_eV": {"r²SCAN, whole hole": "0.00 0.00 0.00 0.00 0.00 0.02 0.06 0.15 0.31 0.57 0.93 1.17 1.15 0.96 0.93 0.95 0.82 0.70 0.61 0.55 0.55 0.56 0.52 0.51 0.51 0.46 0.39 0.36 0.38 0.38 0.35 0.34 0.36 0.34 0.31 0.29 0.31 0.35 0.38 0.39 0.43", "r²SCAN, half a hole": "0.00 0.00 0.00 0.00 0.02 0.05 0.12 0.21 0.34 0.53 0.84 1.10 1.10 1.04 1.14 1.17 1.04 0.95 0.81 0.72 0.72 0.67 0.64 0.68 0.66 0.56 0.50 0.50 0.49 0.44 0.41 0.43 0.41 0.38 0.35 0.35 0.37 0.39 0.39 0.44 0.50", "LAK, whole hole": "0.00 0.00 0.00 0.00 0.00 0.02 0.08 0.17 0.33 0.61 0.97 1.18 1.13 0.95 0.92 0.92 0.78 0.64 0.54 0.49 0.51 0.52 0.48 0.47 0.49 0.44 0.37 0.35 0.38 0.39 0.35 0.34 0.35 0.34 0.30 0.28 0.31 0.36 0.38 0.39 0.43"}, "peaks_in_eV_(and_Mb)": {"r²SCAN, whole hole": "533.7 (1.20), 535.3 (0.96)", "r²SCAN, half a hole": "533.7 (1.13), 535.3 (1.19), 539.6 (0.68)", "LAK, whole hole": "533.6 (1.20), 542.3 (0.39)"}, "edge_eV": {"r²SCAN, whole hole": 531.85, "r²SCAN, half a hole": 531.65, "LAK, whole hole": 531.78}, "mean_energy_eV": {"r²SCAN, whole hole": 538.19, "r²SCAN, half a hole": 538.33, "LAK, whole hole": 538.15}}, "change_from_the_perfect_film_eV": {"edge": {"r²SCAN, whole hole": 0.0, "r²SCAN, half a hole": -0.11, "LAK, whole hole": -0.05}, "mean energy": {"r²SCAN, whole hole": -0.05, "r²SCAN, half a hole": -0.22, "LAK, whole hole": -0.04}}, "run_times": ["r²SCAN ground state, with core levels and field gradients, in VASP, 2 runs (170 to 171 atoms): 594 to 950 s each on 16 vCPUs (AMD EPYC, Intel Xeon).", "r²SCAN single point with a core hole, and its absorption at that density, in VASP, 2 runs (170 to 171 atoms): 2,312 to 2,926 s each on 16 vCPUs (AMD EPYC, Intel Xeon).", "r²SCAN single point with half a core hole, and its absorption at that density, in VASP, 2 runs (170 to 171 atoms): 2,227 to 3,073 s each on 16 vCPUs (AMD EPYC, Intel Xeon).", "LAK single point with a core hole, and its absorption at that density, in VASP, 2 runs (170 to 171 atoms): 2,904 to 3,769 s each on 16 vCPUs (Intel Xeon).", "LAK ground state, with core levels and field gradients, in VASP, 2 runs (170 to 171 atoms): 784 to 794 s each on 16 vCPUs (Intel Xeon)."]}